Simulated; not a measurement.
{"formula": "Y6SnSi2", "space_group": "Immm", "property": "orbital make-up of the electronic states", "method": {"name": "r²SCAN, with Löwdin's projections of the states", "program": "our DFT code", "known_error": "In our tests on 61 crystals, our DFT code and VASP agreed within 0.05 eV on a centre and 1 point on a share nine times in ten, but another choice of orbitals often changes a share by 10 to 60% of itself, and typically moves a centre by 0.1 eV, or by 0.3 for an early metal's d and 0.7 for a metal's p."}, "notes": ["Our DFT code projects the states on free atoms' orbitals, made orthogonal by Löwdin's method, and our own script averages over energy, so counts and shares are approximate.", "A shell's centre is the mean energy of the middle 80% of its filled states, over all its element's atoms, and its marks are the means around their 10% and 90% points. Its count includes its share of the bonds, so a formally empty shell has one too.", "Energies are from the Fermi level, and states are counted down to −17 eV. A shell may have gaps between its marks, so its centre is a mean and needn't be a level. Weight in a distant band can pull a mark far out, and the centre too.", "Densities of states are of both spins, and are converged to about 5%, except beside narrow peaks and in dips. Those at the Fermi level are averaged over about 0.1 eV, so beside a steep edge they take in its tail.", "The rest of the states lies in shells that aren't named, such as most elements' outer s, or in no orbital, as between the atoms. Most metals' empty p shells aren't projected on, so their neighbours' counts and shares take in part of that weight.", "The d shell of Y is wide enough to take in part of the neighbours' states, so its weight in the filled states and at the Fermi level can be too high.", "These states are calculated without spin–orbit coupling, which would split Sn 5p."], "caution": "The crystal's structure or ground state is in some doubt; see the notes after the results.", "values": {"filled_shells": {"Y 4d": {"electrons_per_atom": 2.1, "centre_eV": -1.61, "lower_mark_eV": -5.0, "upper_mark_eV": -0.2}, "Sn 5s": {"electrons_per_atom": 1.3, "centre_eV": -7.69, "lower_mark_eV": -8.0, "upper_mark_eV": -5.9}, "Sn 5p": {"electrons_per_atom": 3.1, "centre_eV": -2.36, "lower_mark_eV": -3.8, "upper_mark_eV": -1.3}, "Si 3p": {"electrons_per_atom": 3.1, "centre_eV": -2.66, "lower_mark_eV": -4.9, "upper_mark_eV": -1.3}}, "states_at_the_fermi_level_per_eV_per_atom": 0.49, "mean_states_per_eV_per_atom_in_ranges_from_the_fermi_level": {"−1.5 to 0 eV": 0.65, "−0.3 to 0 eV": 0.68, "0 to 0.3 eV": 0.63, "0 to 1.5 eV": 0.93}, "shares_at_the_fermi_level_percent": {"Y 4d": 85, "Si 3p": 4, "Sn 5p": 2, "the rest": 9}, "states_at_the_fermi_level_per_eV_per_atom_of_its_element": {"Y 4d": 0.63, "Sn 5s": 0.009, "Sn 5p": 0.076, "Si 3p": 0.082}}, "structure": {"cell": {"a": 9.501, "b": 9.692, "c": 10.346}, "sites": [["Y", "8l", 0, 0.2043, 0.2395], ["Y", "8m", 0.2965, 0, 0.321], ["Y", "8n", 0.2776, 0.1845, 0], ["Sn", "2a", 0, 0, 0], ["Sn", "2c", 0.5, 0.5, 0], ["Si", "4g", 0, 0.372, 0], ["Si", "4j", 0.5, 0, 0.1153]], "relaxed_in": "r²SCAN", "starting_structure": "a calculated one from the Alexandria database"}, "ground_state": {"method": "r²SCAN", "program": "our DFT code", "energy_above_hull_meV_per_atom": 46, "magnetic_order": "ferrimagnetic", "kind_of_order_is_decided_in_this_method": false}, "notes_on_the_results": {"notes": ["Within 1.5 eV of the Fermi level the density of states, per eV and atom and averaged over about 0.1 eV, is highest (1.10) at +1.00 eV. Within 1.5 eV of the Fermi level it is lowest (0.32) at −0.75 eV.", "The remaining notes are on the crystal's structure and ground state.", "The magnetic order is undecided, since the lowest states are too close to rank with confidence. DFT often gives a metal weak moments that the real one lacks, so this one's may not be real."]}, "run_times": {"this_property": ["Our DFT code, r²SCAN single point with density of states, 2 runs (36 atoms, 75 k-points, 405-point k-mesh for the density of states, spin-polarised): 11 to 22 min each on 16 vCPUs (AMD EPYC)."]}}